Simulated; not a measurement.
{"formula": "Hf4ZrN4", "space_group": "I4/m", "property": "relaxed structure and formation energy", "method": {"name": "r²SCAN", "program": "dft", "known_error": "On compounds other than oxides and halides in our tests, it missed measured formation enthalpies by 0.06 eV per atom and volumes by 1.6% on average. Its competing phases and elements may have used one too. Put on one zero, their energies agreed within 0.13 meV per atom in nine of ten, but about one magnetic run in fifty ended in another state."}, "notes": ["A learned potential took the relaxation's first steps, and DFT finished it. No distortion of lower symmetry was looked for, except any that an order of spins or orbitals brings, so the crystal may be unstable against one.", "The values with spin–orbit coupling rest on a further run, with no atom moved. All the others leave it out.", "The hull is built from a list of measured and predicted phases of these elements, in the same method. Most of those were relaxed by a learned potential and then loosely by DFT, which in a few left the potential's cell as it was.", "In our tests the cohesive energies of 22 transition metals missed by 0.4 eV per atom on average, and a compound carries its elements' errors in proportion.", "The states at the Fermi level are averaged over about 0.1 eV.", "The formation energy is relative to hcp Hf, ω-Zr (lower in r²SCAN than its usual form) and N₂ molecules.", "Our list of phases has no other structure of this formula, so none was compared."], "values": {"formation_energy_eV_per_atom": -1.723, "energy_above_hull_meV_per_atom": 46, "cohesive_energy_eV_per_atom": 7.31, "band_gap_eV": 0.0, "states_at_fermi_level_per_eV_per_atom": 0.42, "unenhanced_sommerfeld_coefficient_mJ_per_K2_per_mol_of_atoms": 0.98, "density_g_per_cm3": 12.24, "volume_Å3_per_atom": 12.98, "magnetic_order": "none", "formation_energy_with_spin_orbit_eV_per_atom": -1.721, "band_gap_with_spin_orbit_eV": 0.0, "states_at_fermi_level_with_spin_orbit_per_eV_per_atom": 0.41, "dimensions_of_bonding": 3, "is_polar": false, "nearest_neighbours_Å": {"Hf–N": 2.2, "Zr–N": 2.33}, "neighbours": {"Hf": "5 N (1 at 2.20, 2 at 2.25 and 2 at 2.26 Å), 3 Zr (1 at 3.16 and 2 at 3.25 Å) and 9 Hf (3 at 3.17, 4 at 3.18 and 2 at 3.32 Å)", "Zr": "4 N at 2.33 Å and 12 Hf (4 at 3.16 and 8 at 3.25 Å)", "N": "5 Hf (1 at 2.20, 2 at 2.25 and 2 at 2.26 Å) and 1 Zr at 2.33 Å"}, "lowest_mixture_of_other_formulas": [{"formula": "Hf3N2", "space_group": "R-3m", "share_of_atoms": 0.556, "formation_energy_eV_per_atom": -1.608, "structure_is_from": "the Materials Project"}, {"formula": "HfZrN2", "space_group": "P6_3/mmc", "share_of_atoms": 0.444, "formation_energy_eV_per_atom": -1.97, "structure_is_from": "Alexandria"}], "energy_above_that_mixture_meV_per_atom": 46}, "structure": {"cell": {"a": 7.207, "c": 4.5}, "sites": [["Hf", "8h", 0.1923, 0.3934, 0], ["Zr", "2a", 0, 0, 0], ["N", "8h", 0.1008, 0.6932, 0]], "relaxed_in": "r²SCAN", "before_relaxation": {"source": "a calculated one from the Alexandria database", "space_group": "I4/m", "cell": {"a": 7.227, "c": 4.521}, "sites": [["Hf", "8h", 0.1913, 0.3927, 0], ["Zr", "2a", 0, 0, 0], ["N", "8h", 0.1016, 0.6929, 0]]}}, "notes_on_the_results": {"notes": ["The relaxed crystal is itself among the listed phases, one from Alexandria.", "No lower state came from starting with parallel or opposed spins."]}, "run_times": {"relaxation_and_ground_state": ["The learned potential PET-MAD, first guess at the structure, which DFT may not use (9 atoms): 11 s on 4 vCPUs (Intel Xeon).", "r²SCAN single point, 9 runs: from 7 s (9 atoms, 320 k-points, light settings) to 40 s (18 atoms, 160 k-points, spin-polarised, light settings) on 4 vCPUs, summing to 2.7 min.", "r²SCAN single point (18 atoms, 180 k-points, spin-polarised, light settings): 25 s on 16 vCPUs (AMD EPYC).", "r²SCAN relaxation, 2 runs (9 atoms): 13 s (320 k-points, 6 steps) and 51 s (768 k-points, 4 steps) on 4 vCPUs.", "r²SCAN single point with band energies (9 atoms, 384 k-points, bands at 282 k-points): 19 s on 4 vCPUs (Intel Xeon 6975P-C).", "r²SCAN single point with density of states (9 atoms, 192 k-points, 1,536-point k-mesh for the density of states): 19 s on 4 vCPUs (Intel Xeon 6975P-C).", "r²SCAN+SOC single point with density of states (9 atoms, 192 k-points, 1,536-point k-mesh for the density of states): 3 s on one H100 GPU.", "Together these used 25 vCPU-minutes and 3 s of an H100."]}}